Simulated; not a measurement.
{"formula": "Mn2SnBr6", "space_group": "C2/m", "property": "magnetic ground state among collinear orders", "method": {"name": "r²SCAN+U+rVV10 (U = 1.7 eV on Mn)", "program": "dft", "known_error": "On oxides and halides with a U in our tests, it told rightly whether a magnet has a net moment or is an antiferromagnet in 158 of 184, missed measured ordered moments by 0.3 μB on average, and gave an order to 10 of 11 that really have none. Its competing phases and elements may have used any of our builds. Put on one zero, their energies agreed within 0.13 meV per atom in nine of ten, but about one magnetic run in fifty ended in another state."}, "notes": ["The moments are spins alone, and a site's is that within a sphere whose radius is about 0.4 of its atom's shortest bond.", "A label such as Br1 counts that element's sites, in the structure's order.", "The values with spin–orbit coupling rest on a further run, with no atom moved and the spins started along c. All the others leave it out.", "In our tests on five chlorides and bromides, the gap in r²SCAN with a U was up to 1.5 eV too narrow."], "caution": "Some of these results are doubtful; see the notes after them.", "values": {"magnetic_order": "antiferromagnetic", "kind_of_order_is_decided_in_this_method": true, "net_moment_μB_per_formula_unit": 0.0, "site_moments_μB": {"Mn": [4.57, -4.57], "Br1": [0.04, -0.04], "Br2": [0.06, -0.06]}, "with_spin_orbit": {"sizes_of_spin_moments_μB": {"Mn": 4.57}}, "without_it_on_the_same_k_points": {"sizes_of_spin_moments_μB": {"Mn": 4.57}}, "list_of_orders": [{"order": "the ground state's order (spins opposed in none of the Mn–Mn pairs at 3.90 Å, all at 6.68 Å and none at 6.83 Å)", "energy_meV_per_magnetic_atom": -0.7}, {"order": "spins opposed in none of the Mn–Mn pairs at 3.90 Å, all at 6.68 Å and half at 6.83 Å", "energy_meV_per_magnetic_atom": -0.6}, {"order": "spins opposed in none of the Mn–Mn pairs at 3.90 Å, none at 6.68 Å and half at 6.83 Å", "energy_meV_per_magnetic_atom": -0.5}, {"order": "parallel spins", "energy_meV_per_magnetic_atom": 0}, {"order": "spins opposed in all of the Mn–Mn pairs at 3.90 Å, all at 6.68 Å and all at 6.83 Å", "energy_meV_per_magnetic_atom": 1.5}]}, "structure": {"cell": {"a": 16.908, "b": 3.965, "c": 8.027, "beta": 100.15}, "sites": [["Mn", "4i", 0.3298, 0, 0.657], ["Sn", "2a", 0, 0, 0], ["Br", "4i", 0.1772, 0, 0.1137], ["Br", "4i", 0.1685, 0, 0.5751], ["Br", "4i", 0.4915, 0, 0.724]], "relaxed_in": "r²SCAN+U+rVV10 (U = 1.7 eV on Mn)", "starting_structure": "a calculated one from the Alexandria database"}, "ground_state": {"method": "r²SCAN+U+rVV10", "program": "dft", "energy_above_hull_meV_per_atom": 30}, "notes_on_the_results": {"notes": ["By their coarse meshes of k-points, the list's energies can be several meV off.", "Spins are parallel out to 3.97 Å, and opposed in all of the Mn–Mn pairs at 6.68 Å and in none at 6.83 Å. The spins form (100) layers 2.7 to 5.7 Å apart, two up and two down.", "This is the lowest state found from 18 collinear starts. The list's distances and energies, per Mn, are from rougher runs with fewer k-points, on the structure relaxed from parallel spins. With the full k-points, and relaxed only where that promised a gain, this state lies 0.6 meV per Mn below parallel spins. Relaxing this order promised next to no gain, so its structure is the one to which the parallel start relaxed. The list leaves out further states, from +1.4 up."]}}